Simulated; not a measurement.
{"formula": "Ba2Au7Bi", "space_group": "P-4m2", "property": "orbital make-up of the electronic states", "method": {"name": "r²SCAN, with Löwdin's projections of the states", "program": "our DFT code", "known_error": "In our tests on 61 crystals, our DFT code and VASP agreed within 0.05 eV on a centre and 1 point on a share nine times in ten, but another choice of orbitals often changes a share by 10 to 60% of itself, and typically moves a centre by 0.1 eV, or by 0.3 for an early metal's d and 0.7 for a metal's p."}, "notes": ["Our DFT code projects the states on free atoms' orbitals, made orthogonal by Löwdin's method, and our own script averages over energy, so counts and shares are approximate.", "A shell's centre is the mean energy of the middle 80% of its filled states, over all its element's atoms, and its marks are the means around their 10% and 90% points. Its count includes its share of the bonds, so a formally empty shell has one too.", "Energies are from the Fermi level, and states are counted down to −12 eV, or −17 for Ba 5p, Bi 6s and Bi 6p. A shell may have gaps between its marks, so its centre is a mean and needn't be a level. Weight in a distant band can pull a mark far out, and the centre too.", "Densities of states are of both spins, and are converged to about 5%, except beside narrow peaks and in dips. Those at the Fermi level are averaged over about 0.1 eV, so beside a steep edge they take in its tail.", "The empty d shell of Ba is projected on for the shares, and not for the counts.", "The d shell of Ba is wide enough to take in part of the neighbours' states, so its weight at the Fermi level can be too high.", "These states are calculated without spin–orbit coupling, which would split Au 5d, Ba 5p and Bi 6p."], "caution": "Some of these results are doubtful; see the notes after them.", "structure": {"cell": {"a": 4.533, "c": 12.292}, "sites": [["Ba", "2g", 0, 0.5, 0.234], ["Au", "1a", 0, 0, 0], ["Au", "1b", 0.5, 0.5, 0], ["Au", "1c", 0.5, 0.5, 0.5], ["Au", "2g", 0, 0.5, 0.6496], ["Au", "2g", 0, 0.5, 0.8664], ["Bi", "1d", 0, 0, 0.5]], "relaxed_in": "r²SCAN", "starting_structure": "a calculated one from the Alexandria database"}, "values": {"filled_shells": {"Ba 5p": {"electrons_per_atom": 6.0, "centre_eV": -13.69, "lower_mark_eV": -13.8, "upper_mark_eV": -13.5}, "Au 5d": {"electrons_per_atom": 9.8, "centre_eV": -4.18, "lower_mark_eV": -5.5, "upper_mark_eV": -2.6}, "Bi 6s": {"electrons_per_atom": 1.9, "centre_eV": -11.04, "lower_mark_eV": -11.8, "upper_mark_eV": -4.4}, "Bi 6p": {"electrons_per_atom": 3.7, "centre_eV": -3.06, "lower_mark_eV": -6.1, "upper_mark_eV": -0.4}}, "states_at_the_fermi_level_per_eV_per_atom": 0.29, "mean_states_per_eV_per_atom_in_ranges_from_the_fermi_level": {"−1.5 to 0 eV": 0.36, "−0.3 to 0 eV": 0.29, "0 to 0.3 eV": 0.3, "0 to 1.5 eV": 0.41}, "shares_at_the_fermi_level_percent": {"Bi 6p": 21, "Ba 5d": 19, "Au 5d": 15, "Bi 6s": 1, "the rest": 44}, "states_at_the_fermi_level_per_eV_per_atom_of_its_element": {"Ba 5d": 0.28, "Au 5d": 0.063, "Bi 6s": 0.025, "Bi 6p": 0.59}}, "ground_state": {"method": "r²SCAN", "program": "our DFT code", "energy_above_hull_meV_per_atom": 61, "magnetic_order": "none"}, "notes_on_the_results": {"notes": ["Within 1.5 eV of the Fermi level the density of states, per eV and atom and averaged over about 0.1 eV, is highest (0.55) at +1.30 eV. Within 1.5 eV of the Fermi level it is lowest (0.29) at the Fermi level.", "The rest of the states lies in shells that aren't named, such as most elements' outer s, or in no orbital, as between the atoms. At the Fermi level it is so large that the named shells are a poor description. Most metals' empty p shells aren't projected on, so their neighbours' counts and shares take in part of that weight."]}, "run_times": {"this_property": ["Our DFT code, r²SCAN single point with density of states, 2 runs (10 atoms, 192 k-points, 1,350-point k-mesh for the density of states): 41 to 50 s each on 16 vCPUs (AMD EPYC).", "Of these, the runs added for the analysis of the shells (methods run: r²SCAN) used 13 vCPU-minutes.", "Of these, the runs added for the analysis of the Fermi level (methods run: r²SCAN) used 11 vCPU-minutes.", "A calculation may also rest on runs that weren't added for it."]}}